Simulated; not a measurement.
{"formula": "NOCl", "space_group": "P2_1/c", "property": "refractive index and optical absorption", "method": {"name": "r²SCAN+rVV10 by independent particles, moved to HSE06's gap, without excitons, local fields, phonons or spin–orbit coupling", "program": "dft", "known_error": "In our tests on three crystals of molecules or rare-gas atoms the refractive index was 6 to 9% too high, partly because their relaxed cells are denser than the measured ones."}, "notes": ["Local fields, which are strong in a molecule or a molecular ion, would lower the index most along its bonds, and can halve the birefringence.", "The onsets rest on HSE06's gap, which is too narrow in such crystals, and leave out excitons, which lower a real edge and so take back much of that error, or reverse it. In our two tests, that gap lay 0.3 and 0.4 eV above the measured edge of absorption.", "Coordinates of k are in the reciprocal axes of the conventional cell."], "caution": "The crystal's structure or ground state is in some doubt; see the notes after the results.", "structure": {"cell": {"a": 6.462, "b": 6.115, "c": 7.565, "beta": 132.81}, "sites": [["N", "4e", 0.2489, 0.1911, 0.3869], ["Cl", "4e", 0.3064, 0.6406, 0.7254], ["O", "4e", 0.2412, 0.1578, 0.8024]], "relaxed_in": "r²SCAN+rVV10", "starting_structure": "a calculated one from the Materials Project"}, "values": {"refractive_index_at_long_wavelengths": 2.14, "electronic_permittivity": 4.58, "refractive_index_at_589_nm": 2.37, "refractive_index_at_589_nm_by_polarisation": {"at 17° from a": 1.96, "along b": 2.4, "at 59° from c": 2.68}, "birefringence_at_long_wavelengths": 0.551, "birefringence_at_589_nm": 0.713, "abbe_number": 5.7, "onset_of_direct_absorption_at_1_per_μm_eV": 2.79, "onset_above_band_gap_eV": 0.04, "onset_of_direct_absorption_at_10_per_μm_eV": 3.27, "direct_absorption_at_589_nm_per_μm": 0, "efficiency_of_an_ideal_solar_cell_0.5_μm_thick_by_direct_absorption_percent": 6.9}, "ground_state": {"method": "r²SCAN+rVV10", "program": "dft", "energy_above_hull_meV_per_atom": 121, "magnetic_order": "none"}, "notes_on_the_results": {"notes": ["Every transition is moved up by 0.92 eV, which makes the least direct gap 2.78 eV, as in HSE06. The band gap in HSE06 is 2.75 eV, and without phonons nothing is absorbed between the two.", "The transition across r²SCAN+rVV10's least direct gap, at a point near k = (0.2, 0, −0.09), is weak: its Kane energy 2|p|²/m is 0.13 eV, as a mean over polarisations. The first transition at that point whose mean Kane energy is 1 eV or more lies 1.05 eV higher.", "Some polarisation reaches 1 per μm at 2.78 eV, and at 2.93 eV all of them do, a spread of 0.16 eV. The first polarisation lies at 53° from a and the last at 18° from c, 83° apart.", "Up to 10 eV, the mean ε₂, smoothed by 0.1 eV, has a peak of 13 at 4.1 eV.", "Sunlight (AM1.5G) offers 3.5 mA/cm² above the band gap of 2.75 eV, of which a film 500 nm thick on a mirror, with no reflection at its front, absorbs 3.1. With only the radiative loss of a perfect absorber with that gap, a film's efficiency would be 6.9%.", "The remaining notes are on the crystal's structure and ground state.", "The crystal's relaxation moved far from the starting structure.", "Started from a learned potential's guess instead, DFT relaxes the crystal into another form, with space group P2_1/m and 17.08 Å³ per atom, which is 27 meV per atom lower.", "Another structure of this formula, one from the Materials Project in space group P2_1/m, lies 26 meV per atom below the crystal.", "In our tests on crystals of molecules, so narrow a gap in r²SCAN+rVV10 was typically 25 to 40% narrower than HSE06's, which may itself be too narrow."]}, "run_times": {"this_property": ["HSE06 single point with band energies (12 atoms, 40 k-points, bands at 7 k-points): 11 s on 16 vCPUs (AMD EPYC).", "r²SCAN+rVV10 single point with independent-particle optics (12 atoms, 80 k-points, 80 bands, k·p interpolation between the k-points): 36 s on 4 vCPUs (AMD EPYC).", "r²SCAN+rVV10 single point with independent-particle optics (12 atoms, 80 k-points, 1 k-point for the optics, 20 empty bands): 23 s on 4 vCPUs (AMD EPYC).", "Together these used 6.9 vCPU-minutes."]}}